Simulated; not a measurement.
{"formula": "KNpGeO5", "space_group": "C2/c", "property": "refractive index and optical absorption", "method": {"name": "r²SCAN by independent particles, moved to HSE06's gap, without excitons, local fields, phonons or spin–orbit coupling", "program": "dft", "known_error": "We have no test on magnets, and in our tests on 54 other crystals with direct gaps over 1.2 eV, it missed the refractive index measured below the gap by 3% on average."}, "notes": ["Spin–orbit coupling, which is left out, splits a partly filled f shell, and may change the gap and this spectrum markedly.", "The onsets share the error of HSE06's gap. We have no test on such magnets, and in our tests on four magnetic dioxides of actinides HSE06 missed the measured gap by 0.3 eV on average.", "The remaining notes are on the crystal's structure and ground state.", "A partly filled 5f shell has several states in r²SCAN, and a calculation can end in one that is up to 0.1 eV per atom above the lowest, with another gap and another ranking of the magnetic orders.", "The ground state's moments on neptunium are the spins alone, without the orbital moments that spin–orbit coupling brings. The real moments on neptunium, and their order, may be quite different, or they may vanish.", "r²SCAN puts the filled 5f levels of neptunium too high and the empty ones too low, so the real gap may be much wider than r²SCAN's, as it was by 1.5 to 2 eV in our tests of three dioxides.", "With spin–orbit coupling a gap in r²SCAN is usually too narrow, so it needn't be nearer the real one than the gap without.", "r²SCAN can choose the wrong magnetic order, or give one to a crystal that really has none."], "caution": "Some of these results are doubtful; see the notes after them.", "structure": {"cell": {"a": 7.261, "b": 9.679, "c": 7.873, "beta": 114.79}, "sites": [["K", "4e", 0, 0.334, 0.25], ["Np", "4a", 0, 0, 0], ["Ge", "4e", 0, 0.6873, 0.25], ["O", "4e", 0, 0.0655, 0.25], ["O", "8f", 0.0897, 0.2088, 0.6172], ["O", "8f", 0.1927, 0.4245, 0.899]], "relaxed_in": "r²SCAN", "starting_structure": "a calculated one from the Alexandria database"}, "values": {"refractive_index_at_long_wavelengths": 1.86, "electronic_permittivity": 3.46, "refractive_index_at_589_nm": 1.9, "refractive_index_at_589_nm_by_polarisation": {"at 40° from b": 1.87, "at 43° from a": 1.88, "at 9° from c": 1.95}, "birefringence_at_long_wavelengths": 0.076, "birefringence_at_589_nm": 0.082, "abbe_number": 27, "onset_of_direct_absorption_at_1_per_μm_eV": 3.34, "onset_above_band_gap_eV": 0.04, "onset_of_direct_absorption_at_10_per_μm_eV": 5.04, "direct_absorption_at_589_nm_per_μm": 0, "efficiency_of_an_ideal_solar_cell_0.5_μm_thick_by_direct_absorption_percent": 1.8}, "ground_state": {"method": "r²SCAN", "program": "dft", "energy_above_hull_meV_per_atom": 46, "magnetic_order": "antiferromagnetic"}, "notes_on_the_results": {"notes": ["Every transition is moved up by 2.13 eV, which makes the least direct gap 3.30 eV, as in HSE06. That is also its band gap.", "The transition across r²SCAN's least direct gap is forbidden or nearly so: its Kane energy 2|p|²/m is under 0.01 eV. No transition at that point up to 3.0 eV higher has a mean Kane energy of 1 eV.", "The polarisations' onsets lie close together: their spread, from where one reaches 1 per μm to where all do, is 0.05 eV.", "Up to 10 eV, the mean ε₂, smoothed by 0.1 eV, has 6 peaks, of which the lowest in energy and the most prominent are 0.29 at 3.5 eV, 3.1 at 7.4 eV, 3.0 at 8.5 eV and 2.8 at 9.3 eV.", "The shift exceeds the gap that it corrects, so the strength of the absorption near the edge is uncertain. Where that absorption is strong, the index is uncertain too, even at long wavelengths. In a magnet one shift for all transitions is crude, and those within an ion's own shell, which colour many such crystals, are missing. With Np, spin–orbit coupling could lower the edge by anything from almost nothing to about 1.2 eV, and no value from this spectrum is corrected for that. If p, d or f levels of Np form a band edge, spin–orbit coupling mixes them, which can brighten a weak or forbidden transition, though not one that parity forbids. r²SCAN misplaces the f levels of Np, so the transitions from or to them are unreliable.", "The remaining notes are on the crystal's structure and ground state.", "The ground state's band edges weren't searched for again with spin–orbit coupling, so its gap with that may be too wide."]}, "run_times": {"this_property": ["HSE06 single point with band energies, 2 runs (32 atoms, 18 k-points, bands at 8 k-points, spin-polarised): 14 to 28 min each on 32 vCPUs (Intel Xeon).", "PBEsol+U single point, 2 runs (32 atoms, 6 k-points, spin-polarised): 29 s to 2.1 min each on 4 vCPUs (Intel Xeon).", "PBEsol+U search for the lowest filling of the orbitals (32 atoms, 6 k-points, spin-polarised, light settings): 3.1 min on 4 vCPUs (Intel Xeon).", "r²SCAN single point with independent-particle optics, 2 runs (32 atoms, 90 k-points, spin-polarised): 7.6 min (1 k-point for the optics, 90 empty bands) and 92 min (152 empty bands, k·p interpolation between the k-points) on 16 vCPUs (Intel Xeon).", "Together these used 49 vCPU-hours."]}}